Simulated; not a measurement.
{"formula": "Ba3Pt7Ag2", "space_group": "R-3m", "property": "orbital make-up of the electronic states", "method": {"name": "r²SCAN, with Löwdin's projections of the states", "program": "our DFT code", "known_error": "In our tests on 61 crystals, our DFT code and VASP agreed within 0.05 eV on a centre and 1 point on a share nine times in ten, but another choice of orbitals often changes a share by 10 to 60% of itself, and typically moves a centre by 0.1 eV, or by 0.3 for an early metal's d and 0.7 for a metal's p."}, "notes": ["Our DFT code projects the states on free atoms' orbitals, made orthogonal by Löwdin's method, and our own script averages over energy, so counts and shares are approximate.", "A shell's centre is the mean energy of the middle 80% of its filled states, over all its element's atoms, and its marks are the means around their 10% and 90% points. Its count includes its share of the bonds, so a formally empty shell has one too.", "Energies are from the Fermi level, and states are counted down to −12 eV, or −17 for Ba 5p. A shell may have gaps between its marks, so its centre is a mean and needn't be a level. Weight in a distant band can pull a mark far out, and the centre too.", "Densities of states are of both spins, and are converged to about 5%, except beside narrow peaks and in dips. Those at the Fermi level are averaged over about 0.1 eV, so beside a steep edge they take in its tail.", "The rest of the states lies in shells that aren't named, such as most elements' outer s, or in no orbital, as between the atoms. Most metals' empty p shells aren't projected on, so their neighbours' counts and shares take in part of that weight.", "The empty d shell of Ba is projected on for the shares, and not for the counts.", "The d shell of Ba is wide enough to take in part of the neighbours' states, so its weight at the Fermi level can be too high.", "These states are calculated without spin–orbit coupling, which would split Ba 5p and Pt 5d."], "structure": {"cell": {"a": 5.619, "c": 27.349}, "sites": [["Ba", "3a", 0, 0, 0], ["Ba", "6c", 0, 0, 0.1402], ["Pt", "3b", 0, 0, 0.5], ["Pt", "18h", 0.1661, 0.8339, 0.2502], ["Ag", "6c", 0, 0, 0.3329]], "relaxed_in": "r²SCAN", "starting_structure": "a calculated one from the Alexandria database"}, "values": {"filled_shells": {"Ba 5p": {"electrons_per_atom": 6.0, "centre_eV": -13.39, "lower_mark_eV": -13.9, "upper_mark_eV": -11.8}, "Pt 5d": {"electrons_per_atom": 9.2, "centre_eV": -2.8, "lower_mark_eV": -4.8, "upper_mark_eV": -1.2}, "Ag 4d": {"electrons_per_atom": 9.8, "centre_eV": -4.86, "lower_mark_eV": -5.8, "upper_mark_eV": -2.9}}, "states_at_the_fermi_level_per_eV_per_atom": 0.4, "mean_states_per_eV_per_atom_in_ranges_from_the_fermi_level": {"−1.5 to 0 eV": 0.69, "−0.3 to 0 eV": 0.46, "0 to 0.3 eV": 0.35, "0 to 1.5 eV": 0.38}, "shares_at_the_fermi_level_percent": {"Pt 5d": 65, "Ba 5d": 10, "Ag 4d": 2, "the rest": 23}, "states_at_the_fermi_level_per_eV_per_atom_of_its_element": {"Ba 5d": 0.16, "Pt 5d": 0.44, "Ag 4d": 0.052}}, "ground_state": {"method": "r²SCAN", "program": "our DFT code", "energy_above_hull_meV_per_atom": 0, "magnetic_order": "none"}, "notes_on_the_results": {"notes": ["Within 1.5 eV of the Fermi level the density of states, per eV and atom and averaged over about 0.1 eV, is highest (1.49) at −1.40 eV. Within 1.5 eV of the Fermi level it is lowest (0.30) at +0.30 eV."]}, "run_times": {"this_property": ["Our DFT code, r²SCAN single point with density of states, 2 runs (12 atoms, 8×8×8 k-mesh, 14×14×14 k-mesh for the density of states): 45 to 47 s each on 16 vCPUs (AMD EPYC).", "Of these, the runs added for the analysis of the shells (methods run: r²SCAN) used 12 vCPU-minutes.", "Of these, the runs added for the analysis of the Fermi level (methods run: r²SCAN) used 13 vCPU-minutes.", "A calculation may also rest on runs that weren't added for it."]}}